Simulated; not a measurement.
{"formula": "CrRhAs", "space_group": "P-62m", "property": "phonon spectrum", "method": {"name": "harmonic phonons by finite displacements in r²SCAN", "program": "The DFT code for the forces and phonopy 4.13 for the interpolation, with our own scripts for the force constants and sums", "known_error": "In our tests on crystals that r²SCAN makes magnetic metals, the highest optical frequency at Γ, without any longitudinal shift, was typically 4% from the measured one and at worst 19% (12 crystals), but it gave a stable ferromagnet (hcp Co) a large imaginary mode in two programs."}, "notes": ["The force constants are from frozen waves at 10 distinct wavevectors, on a superlattice that is at least 12 Å across.", "The k-mesh stands for a supercell 44 Å across, and not the 48 or more that we aim at in a metal, to keep within our limits on one calculation's memory and time.", "Its magnetic state has less symmetry than its space group, as has any distortion that comes with it, which can split modes, and where it makes two kinds of one named point, the softer is listed.", "The electrons are smeared by 0.15 eV, which weakens any anomaly that comes from the Fermi surface.", "The sums over the modes are given whether or not the crystal survives to each temperature, and leave out anharmonicity, thermal expansion, the electrons' part and the spins' part.", "The k-points can move a metal's low modes far: in our tests a denser mesh raised one by half in one metal, and made a large imaginary one real in another.", "An instability that the Fermi surface causes between the calculated wavevectors could be missed, as could a weak one to a uniform strain.", "The Debye temperature is that of a Debye spectrum with the same mean frequency, and can lie far from the usual one, which rests on the sound waves.", "The dispersion's lines are in the reciprocal axes of the conventional cell, and run from Γ up to the wave that doubles the primitive cell. A point with * is interpolated, which is least sure for the lowest branches, and can make a real mode imaginary. The moments make some equivalent directions unlike. Each line is only one of those, and its indices don't say which.", "The remaining notes are on the crystal's structure and ground state.", "r²SCAN can give a metal moments that are too large, or that the real one lacks, and can choose the wrong order.", "r²SCAN's large moments on Cr made several metals' volumes over 5% too large in our tests."], "caution": "The crystal's structure or ground state is in some doubt; see the notes after the results.", "structure": {"cell": {"a": 6.438, "c": 3.747}, "sites": [["Cr", "3f", 0.4086, 0, 0], ["Rh", "3g", 0.7448, 0, 0.5], ["As", "1a", 0, 0, 0], ["As", "2d", "1/3", "2/3", 0.5]], "relaxed_in": "r²SCAN", "starting_structure": "a measured one from the Crystallography Open Database"}, "values": {"has_imaginary_modes": false, "highest_frequency_cm-1": 288, "optical_frequencies_at_gamma_cm-1": [102, 105, 106, 114, 119, 129, 134, 142, 146, 169, 172, 172, 182, 183, 186, 218, 224, 231, 236, 249, 253, 255, 260, 267], "frequencies_at_zone_boundary_cm-1": {"M": [68, 73, 79, 83, 97, 106, 108, 119, 121, 133, 145, 148, 148, 167, 171, 184, 189, 197, 201, 213, 231, 237, 251, 253, 254, 268, 272], "L": [73, 90, 99, 100, 104, 118, 123, 125, 131, 137, 153, 153, 156, 161, 175, 178, 189, 197, 201, 203, 226, 231, 247, 252, 265, 268, 288], "A": [79, 80, 87, 94, 98, 124, 132, 148, 149, 150, 151, 154, 155, 160, 165, 171, 173, 186, 197, 209, 228, 234, 248, 251, 272, 275, 285]}, "dispersion_cm-1": {"(ζ, 0, 0)": {"ζ = 0": [0, 0, 0, 102, 105, 106, 114, 119, 129, 134, 142, 146, 169, 172, 173, 182, 183, 186, 218, 224, 231, 236, 249, 253, 255, 260, 267], "ζ = 1/4*": [40, 40, 80, 98, 100, 105, 108, 113, 124, 125, 139, 147, 161, 171, 180, 184, 187, 191, 211, 216, 231, 236, 252, 252, 255, 264, 270], "ζ = 1/2": [68, 73, 79, 83, 97, 106, 108, 119, 121, 133, 145, 148, 148, 167, 171, 184, 189, 197, 201, 213, 231, 237, 251, 253, 254, 268, 272]}, "(ζ, ζ, 0)": {"ζ = 0": [0, 0, 0, 102, 105, 106, 114, 119, 129, 134, 142, 146, 169, 172, 173, 182, 183, 186, 218, 224, 231, 236, 249, 253, 255, 260, 267], "ζ = 1/3*": [75, 79, 87, 89, 90, 92, 107, 115, 122, 134, 144, 155, 159, 171, 177, 179, 186, 187, 199, 210, 232, 235, 250, 251, 259, 266, 274], "ζ = 1/2": [70, 76, 81, 85, 99, 107, 108, 118, 125, 132, 142, 147, 152, 166, 171, 183, 186, 195, 201, 212, 234, 238, 249, 251, 257, 265, 274]}, "(0, 0, ζ)": {"ζ = 0": [0, 0, 0, 102, 105, 106, 114, 119, 129, 134, 142, 146, 169, 172, 173, 182, 183, 186, 218, 224, 231, 236, 249, 253, 255, 260, 267], "ζ = 1/4*": [55, 58, 97, 101, 103, 110, 121, 124, 132, 144, 144, 152, 164, 166, 168, 176, 179, 180, 205, 220, 229, 234, 250, 254, 265, 269, 274], "ζ = 1/2": [79, 80, 87, 94, 98, 124, 132, 148, 149, 150, 151, 154, 155, 160, 165, 171, 173, 186, 197, 209, 228, 234, 248, 251, 272, 275, 285]}}, "density_of_states": {"bin_width_cm-1": 20, "percent_of_modes": [0, 0, 1, 4, 10, 12, 9, 11, 12, 10, 6, 8, 9, 8, 2]}, "mean_frequency_cm-1": 170, "mean_frequency_by_element_cm-1": {"Cr": 165, "Rh": 151, "As": 192}, "debye_temperature_of_the_mean_frequency_K": 325, "widest_gap_cm-1": 6, "branch_groups": [{"branches": 22, "range_cm-1": [0, 238], "kinetic_energy_percent": {"Cr": 39, "Rh": 35, "As": 26}}, {"branches": 5, "range_cm-1": [244, 288], "kinetic_energy_percent": {"As": 66, "Rh": 27}}], "zero_point_energy_meV_per_atom": 31.6, "vibrational_free_energy_meV_per_atom": {"50 K": 31, "100 K": 28, "200 K": 10, "298 K": -19, "600 K": -150, "1000 K": -383}, "vibrational_entropy_J_per_K_mol_atoms": {"50 K": 2.7, "100 K": 10.3, "200 K": 23.5, "298 K": 32.6, "600 K": 49.5, "1000 K": 62.1}, "isochoric_heat_capacity_J_per_K_mol_atoms": {"50 K": 6.5, "100 K": 15.6, "200 K": 21.8, "298 K": 23.4, "600 K": 24.6, "1000 K": 24.8}, "isochoric_specific_heat_at_298_K_J_per_g_K": 0.306, "mean_on_site_force_constant_N_per_m": {"Cr": 90, "Rh": 162, "As": 184}, "rms_displacement_along_one_axis_at_298_K_Å": {"Cr": 0.086, "Rh": 0.074, "As": 0.072}, "rms_displacement_along_one_axis_at_0_K_Å": {"Cr": 0.047, "Rh": 0.036, "As": 0.038}, "rms_displacement_by_axis_at_298_K_Å": {"Cr": {"c": 0.077, "perpendicular to c": 0.09}, "Rh": {"c": 0.086, "perpendicular to c": 0.068}, "As": {"c": 0.077, "perpendicular to c": 0.069}}}, "measured": ["Measured: Debye temperature 232 K (single crystal, calorimetric, T^3 term of the low-temperature heat capacity)."], "ground_state": {"method": "r²SCAN", "program": "dft", "energy_above_hull_meV_per_atom": 0, "magnetic_order": "antiferromagnetic"}, "notes_on_the_results": {"notes": ["The zone's boundary is listed only where a wave doubles the cell. The softest mode there has 69% of its kinetic energy on Rh and 22% on As, and moves the atoms mostly along c. Rh moves furthest.", "The forces are those of its calculated antiferromagnetic order at 0 K.", "The remaining notes are on the crystal's structure and ground state.", "Learned potentials relaxed some other structures of this formula and put them higher, and DFT didn't calculate them, so one may still be lower.", "A non-collinear magnetic order, of which none was calculated, is likely to be lower.", "In its magnetic order, a distortion strains the crystal by up to 0.3% and shifts atoms by up to 0.04 Å, which is averaged out in the structure that is given."]}, "run_times": {"this_property": ["r²SCAN single point, 201 runs (spin-polarised): from 31 s (18 atoms, 240 k-points) to 7.0 min (72 atoms, 60 k-points) on 16 vCPUs, summing to 7.5 h.", "phonopy, phonon spectrum and thermal properties from given force constants (9 atoms): 3 s on 4 vCPUs (AMD EPYC).", "phonopy, phonon density of states from given force constants (9 atoms): 2 s on 4 vCPUs (AMD EPYC).", "phonopy, phonon dispersion from given force constants (9 atoms): 2 s on 4 vCPUs (AMD EPYC).", "Together these used 120 vCPU-hours."]}}